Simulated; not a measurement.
{"formula": "Nb2Co2Pd", "space_group": "P4/mbm", "property": "relaxed structure and formation energy", "method": {"name": "r²SCAN", "program": "dft", "known_error": "On magnetic metals in our tests, it missed measured formation enthalpies by 0.08 eV per atom and volumes by 2% on average. Its competing phases and elements may have used any of our builds. Put on one zero, their energies agreed within 0.13 meV per atom in nine of ten, but about one magnetic run in fifty ended in another state."}, "notes": ["A learned potential took the relaxation's first steps, and DFT finished it. No distortion of lower symmetry was looked for, except any that an order of spins or orbitals brings, so the crystal may be unstable against one.", "The hull is built from a list of measured and predicted phases of these elements, in the same method. Most of those were relaxed by a learned potential and then loosely by DFT, which in a few left the potential's cell as it was.", "In our tests the cohesive energies of 22 transition metals missed by 0.4 eV per atom on average, and a compound carries its elements' errors in proportion.", "The states at the Fermi level are averaged over about 0.1 eV.", "Our list of phases has no other structure of this formula, so none was compared.", "r²SCAN puts the magnetic metals Cr, Fe and Co too low in energy beside many of their compounds, so one that has been made can seem unstable, most of all where that element is among its competing phases. In our tests, the formation energies of CoSb, Co₂P, Zr₂Co, HfCo₂, FeGe, FeSi and Cr₃Si lay about 0.1 to 0.2 eV per atom above measured ones, but those of Pt's alloys with Cr or Fe (CrPt₃, FePt, FePt₃ and Fe₃Pt) lay about as far below.", "r²SCAN can give a metal moments that are too large, or that the real one lacks, and can choose the wrong order."], "structure": {"cell": {"a": 6.906, "c": 2.988}, "sites": [["Nb", "4g", 0.1704, 0.6704, 0], ["Co", "4h", 0.3696, 0.8696, 0.5], ["Pd", "2b", 0, 0, 0.5]], "relaxed_in": "r²SCAN", "before_relaxation": {"source": "a calculated one from the Alexandria database", "space_group": "P4/mbm", "cell": {"a": 6.921, "c": 3.031}, "sites": [["Nb", "4g", 0.1703, 0.6703, 0], ["Co", "4h", 0.3692, 0.8692, 0.5], ["Pd", "2b", 0, 0, 0.5]]}}, "values": {"formation_energy_eV_per_atom": -0.156, "energy_above_hull_meV_per_atom": 51, "cohesive_energy_eV_per_atom": 5.44, "band_gap_eV": 0.0, "states_at_fermi_level_per_eV_per_atom": 0.56, "unenhanced_sommerfeld_coefficient_mJ_per_K2_per_mol_of_atoms": 1.31, "density_g_per_cm3": 9.56, "volume_Å3_per_atom": 14.25, "magnetic_order": "antiferromagnetic", "kind_of_order_is_decided_in_this_method": true, "net_moment_μB_per_formula_unit": 0.0, "dimensions_of_bonding": 3, "is_polar": false, "nearest_neighbours_Å": {"Nb–Co": 2.45, "Co–Pd": 2.71}, "neighbours": {"Nb": "6 Co (2 at 2.45 and 4 at 2.57 Å), 4 Pd at 2.97 Å and 2 Nb at 2.99 Å", "Co": "6 Nb (2 at 2.45 and 4 at 2.57 Å), 1 Co at 2.55 Å and 2 Pd at 2.71 Å", "Pd": "4 Co at 2.71 Å, 8 Nb at 2.97 Å and 2 Pd at 2.99 Å"}, "lowest_mixture_of_other_formulas": [{"formula": "NbCo", "space_group": "Pm-3m", "share_of_atoms": 0.6, "formation_energy_eV_per_atom": -0.127, "structure_is_from": "the Materials Project"}, {"formula": "NbPd2", "space_group": "Immm", "share_of_atoms": 0.3, "formation_energy_eV_per_atom": -0.436, "structure_is_from": "the Materials Project"}, {"formula": "Co", "share_of_atoms": 0.1}], "energy_above_that_mixture_meV_per_atom": 51}, "notes_on_the_results": {"notes": ["The formation energy is relative to bcc Nb, ferromagnetic fcc Co (lower in r²SCAN than its usual form) and fcc Pd (ferromagnetic in r²SCAN, unlike the real metal; the moments lower that metal by about 10 meV per Pd atom)."]}, "run_times": {"relaxation_and_ground_state": ["The learned potential PET-OMat, first guess at the structure, which DFT may not use (10 atoms): 10 s on 4 vCPUs (AMD EPYC).", "r²SCAN single point, 8 runs (10 atoms): from 10 s (288 k-points, light settings) to 52 s (600 k-points, spin-polarised) on 4 vCPUs (AMD EPYC), summing to 4.0 min.", "r²SCAN single point, 8 runs (spin-polarised): from 17 s (20 atoms, 144 k-points, light settings) to 37 s (20 atoms, 160 k-points, light settings) on 16 vCPUs (AMD EPYC), summing to 3.1 min.", "r²SCAN relaxation, 2 runs (10 atoms, spin-polarised): 17 s (252 k-points, 6 steps) and 22 s (256 k-points, 5 steps) on 16 vCPUs (AMD EPYC).", "r²SCAN single point with band energies (10 atoms, 600 k-points, bands at 265 k-points, spin-polarised): 34 s on 16 vCPUs (AMD EPYC).", "Together these used 86 vCPU-minutes."]}}